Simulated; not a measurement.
{"formula": "W10O29", "space_group": "P2/m", "property": "relaxed structure and ground state", "method": {"name": "vdW-DF3-opt2", "program": "VASP 6.6.1", "in_general": "The crystal is relaxed with density functional theory in VASP, a plane-wave PAW code, using vdW-DF3-opt2, a nonlocal van der Waals functional, with spin. DFT starts from a learned potential's guess (PET-MAD or PET-OMat) where that lies near the starting structure, and from the starting structure too where the guess goes far. A few collinear magnetic orders are tried wherever a moment survives, and the relaxation keeps the starting symmetry unless such an order lowers it. All this is at 0 K, for perfectly ordered crystals, without zero-point energy, spin–orbit coupling or a Hubbard U. VASP gives the energies, forces and stresses, and our own optimiser moves the atoms and the cell, with the stress corrected for the finite cutoff."}, "values": {"volume_Å3_per_atom": 13.94, "density_g_per_cm3": 7.03, "formation_energy_eV_per_atom": -2.307, "band_gap_eV": 0.0, "magnetic_order": "none"}, "structure": {"cell": {"a": 12.108, "b": 3.795, "c": 23.742, "beta": 94.45}, "sites": [["W", "2m", 0.0171, 0, 0.8231], ["W", "2m", 0.1138, 0, 0.3296], ["W", "2m", 0.1444, 0, 0.9736], ["W", "2m", 0.176, 0, 0.619], ["W", "2m", 0.2342, 0, 0.486], ["W", "2m", 0.2717, 0, 0.1238], ["W", "2m", 0.308, 0, 0.7727], ["W", "2m", 0.4, 0, 0.276], ["W", "2m", 0.4361, 0, 0.9249], ["W", "2m", 0.4741, 0, 0.5679], ["O", "1a", 0, 0, 0], ["O", "1d", 0.5, 0, 0], ["O", "2m", 0.0349, 0, 0.639], ["O", "2m", 0.0518, 0, 0.2587], ["O", "2m", 0.0827, 0, 0.8955], ["O", "2m", 0.1225, 0, 0.5321], ["O", "2m", 0.1262, 0, 0.1534], ["O", "2m", 0.1613, 0, 0.7908], ["O", "2m", 0.1709, 0, 0.416], ["O", "2m", 0.2091, 0, 0.0505], ["O", "2m", 0.2512, 0, 0.6868], ["O", "2m", 0.2596, 0, 0.3124], ["O", "2m", 0.2912, 0, 0.9486], ["O", "2m", 0.3191, 0, 0.5739], ["O", "2m", 0.334, 0, 0.206], ["O", "2m", 0.3693, 0, 0.8449], ["O", "2m", 0.4011, 0, 0.4793], ["O", "2m", 0.418, 0, 0.103], ["O", "2m", 0.455, 0, 0.7432], ["O", "2m", 0.4678, 0, 0.3619], ["O", "2n", 0.0176, 0.5, 0.818], ["O", "2n", 0.1135, 0.5, 0.3381], ["O", "2n", 0.1446, 0.5, 0.9732], ["O", "2n", 0.1791, 0.5, 0.6106], ["O", "2n", 0.2522, 0.5, 0.4889], ["O", "2n", 0.2718, 0.5, 0.1283], ["O", "2n", 0.3074, 0.5, 0.7659], ["O", "2n", 0.402, 0.5, 0.2843], ["O", "2n", 0.4365, 0.5, 0.9223], ["O", "2n", 0.4728, 0.5, 0.5618]], "relaxed_in": "vdW-DF3-opt2", "starting_structure": "a measured one from the Crystallography Open Database", "before_relaxation": {"space_group": "P2/m", "cell": {"a": 12.1, "b": 3.78, "c": 23.4, "beta": 95}, "sites": [["W", "2m", 0.019, 0, 0.822], ["W", "2m", 0.11, 0, 0.331], ["W", "2m", 0.147, 0, 0.974], ["W", "2m", 0.178, 0, 0.618], ["W", "2m", 0.24, 0, 0.483], ["W", "2m", 0.273, 0, 0.128], ["W", "2m", 0.308, 0, 0.771], ["W", "2m", 0.403, 0, 0.28], ["W", "2m", 0.437, 0, 0.923], ["W", "2m", 0.47, 0, 0.568], ["O", "1a", 0, 0, 0], ["O", "1d", 0.5, 0, 0], ["O", "2m", 0.034, 0, 0.643], ["O", "2m", 0.046, 0, 0.255], ["O", "2m", 0.083, 0, 0.898], ["O", "2m", 0.105, 0, 0.525], ["O", "2m", 0.127, 0, 0.153], ["O", "2m", 0.163, 0, 0.796], ["O", "2m", 0.175, 0, 0.407], ["O", "2m", 0.21, 0, 0.051], ["O", "2m", 0.243, 0, 0.694], ["O", "2m", 0.257, 0, 0.306], ["O", "2m", 0.292, 0, 0.948], ["O", "2m", 0.313, 0, 0.578], ["O", "2m", 0.338, 0, 0.204], ["O", "2m", 0.372, 0, 0.847], ["O", "2m", 0.4, 0, 0.474], ["O", "2m", 0.418, 0, 0.103], ["O", "2m", 0.452, 0, 0.745], ["O", "2m", 0.467, 0, 0.356], ["O", "2n", 0.019, 0.5, 0.822], ["O", "2n", 0.11, 0.5, 0.331], ["O", "2n", 0.147, 0.5, 0.974], ["O", "2n", 0.178, 0.5, 0.618], ["O", "2n", 0.24, 0.5, 0.483], ["O", "2n", 0.273, 0.5, 0.128], ["O", "2n", 0.308, 0.5, 0.771], ["O", "2n", 0.403, 0.5, 0.28], ["O", "2n", 0.437, 0.5, 0.923], ["O", "2n", 0.47, 0.5, 0.568]]}}, "measured": ["Measured at an unlisted temperature: a = 12.100 Å, b = 3.780 Å, c = 23.400 Å and β = 95.00° (Arkiv foer Kemi 1, 513, 1949; COD 1538317). The relaxed volume is 2.0% larger. In the measured cell, the relaxed fractional coordinates put every atom within 0.26 Å of its measured place. One W atom's nearest neighbours in the measured crystal include O at 1.88 Å, and in the relaxed one those two lie 2.14 Å apart."], "notes_on_the_results": {"notes": ["Relaxed W₁₀O₂₉: space group P2/m, 78 atoms in the primitive cell, 13.94 Å³ per atom, 7.03 g/cm³", "Neighbours: W1, W2, W3, W4, W6, W7, W8 and W9 have 6 O at 1.79 to 2.14 Å [WO₆ octahedron, uneven bonds, angles 73 to 101°]. W5 has 6 O at 1.77 to 2.25 Å [WO₆ octahedron, uneven bonds, angles 72 to 107°]. W10 has 6 O (5 at 1.76 to 1.95 and 1 at 2.22 Å) [WO₆ octahedron, uneven bonds, angles 74 to 106°]. O1, O2, O3, O5, O7, O8, O10, O12, O13, O16, O18, O19, O21, O22, O23, O24, O25, O26, O27, O28, O29 and O30 have 2 W at 1.81 to 2.01 Å (167 to 180° apart). O4, O9, O11, O15 and O20 have 2 W (1 at 1.76 to 1.79 and 1 at 2.04 to 2.14 Å) (169 to 179° apart). O6 has 2 W at 1.80 and 2.12 Å (114° apart). O14 and O17 have 3 W at 1.89 to 2.25 Å. The shortest W–W distance is 3.29 Å.", "DFT ends in this structure both from the starting structure and from a learned potential's guess.", "Formation energy: −2.307 eV per atom, from bcc W (space group Im-3m) and O₂ molecules.", "Magnetism: no moments. No lower state came from starting with parallel or opposed spins. A doubled cell would be over our limit of 80 atoms, and so spins that are one cell apart couldn't be opposed, as in W–W pairs at 3.79 Å. Moments that survive only when those are opposed would have been missed.", "Band gap (vdW-DF3-opt2): none, so it is a metal. Its Fermi level lies about 0.6 eV above a gap of about 0.8 eV, with 4 electrons between them for every 78 atoms. The density of states at the Fermi level, averaged over about 0.1 eV, is 0.11 per eV per atom."]}, "run_times": {"this_calculation": ["The learned potential PET-MAD, first guess at the structure, which DFT may not use (78 atoms): 38 s on 4 vCPUs (AMD EPYC).", "VASP, vdW-DF3-opt2 single point, 10 runs (78 atoms): from 18 min (21 k-points, light settings) to 67 min (48 k-points) on 32 vCPUs, summing to 4.6 h.", "The learned potential PET-OMat, finite-difference Hessian to precondition DFT's relaxation, 2 runs (78 atoms): 31 to 41 s each on 4 vCPUs (Intel Xeon).", "VASP, vdW-DF3-opt2 relaxation, 2 runs (78 atoms): 4.8 h (20 k-points, 14 steps) and 5.4 h (10 k-points, 15 steps) on 32 vCPUs (AMD EPYC).", "VASP, vdW-DF3-opt2 single point with band energies (78 atoms, 48 k-points, bands at 55 k-points): 2.0 h on 32 vCPUs (Intel Xeon).", "Together these used 539 vCPU-hours."]}}